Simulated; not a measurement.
{"formula": "BaSrZn2F8", "space_group": "I-4", "property": "Seebeck coefficient against doping and temperature", "of": {"carriers": "electrons"}, "method": {"name": "Boltzmann equation at a constant relaxation time, on r²SCAN's bands with spin–orbit coupling", "program": "The DFT code and BoltzTraP2 26.3.1", "known_error": "In our only tests with gaps over 1 eV in r²SCAN, on three oxides and TiCoSb, whose gaps reach 2.2 eV, it fell short of all 14 measured coefficients, typically by a third."}, "notes": ["BoltzTraP2 interpolated the bands from 76 k-points that symmetry leaves distinct, and misses further points near the edges by about 1 meV.", "Each mass is that of one parabolic band with as many electrons and the same conductivity or Seebeck coefficient.", "The values without an axis are for grains of all orientations side by side.", "While one sign of carrier conducts, the coefficient depends on how the relaxation time changes with energy, and not on its length. The second set of values has scattering in proportion to the density of states, which in doped crystals missed measurements by more, nearly always falling short, and sometimes had the wrong sign.", "The highest power factor is sought among the dopings of 10¹⁷ to 10²¹ per cm³ that give the coefficient the carriers' own sign, and leave the Fermi level within 0.5 eV of the gap.", "Doping only moves the Fermi level in the static crystal's bands, which is crude at 10²¹ per cm³. Phonon drag and polarons are left out, and whether the crystal can be so doped or so heated isn't calculated.", "The remaining notes are on the crystal's structure and ground state.", "The gap of a halide in r²SCAN is typically 25 to 35% too narrow, by our tests."], "caution": "Some of these results are doubtful; see the notes after them.", "values": {"net_doping_per_cm3": [1e+18, 1e+19, 1e+20, 1e+21], "seebeck_coefficient_microvolt_per_K": {"300 K": [-419, -227, -76, null], "600 K": [-509, -313, -136, null], "900 K": [-563, -366, -179, null]}, "seebeck_coefficient_with_scattering_by_density_of_states_microvolt_per_K": {"300 K": [-370, -184, -51, null], "600 K": [-461, -266, -98, null], "900 K": [-513, -317, -136, null]}, "seebeck_coefficient_by_axis_microvolt_per_K": {"a": {"300 K": [-419, -227, -76, null], "600 K": [-509, -313, -136, null], "900 K": [-562, -365, -179, null]}, "c": {"300 K": [-419, -227, -76, null], "600 K": [-509, -313, -136, null], "900 K": [-563, -366, -179, null]}}, "conductivity_over_relaxation_time_1e18_per_ohm_m_s": {"300 K": [0.049, 0.49, 4.8, null], "600 K": [0.048, 0.48, 4.7, null], "900 K": [0.047, 0.47, 4.6, null]}, "conductivity_over_relaxation_time_by_axis_1e18_per_ohm_m_s": {"a": {"300 K": [0.05, 0.5, 4.8, null], "600 K": [0.049, 0.48, 4.7, null], "900 K": [0.047, 0.47, 4.6, null]}, "c": {"300 K": [0.049, 0.49, 4.7, null], "600 K": [0.048, 0.48, 4.6, null], "900 K": [0.046, 0.46, 4.5, null]}}, "fermi_level_above_the_conduction_band_bottom_eV": {"300 K": [-0.06, 0.01, 0.13, null], "600 K": [-0.18, -0.05, 0.12, null], "900 K": [-0.31, -0.13, 0.09, null]}, "conductivity_mass_in_electron_masses": {"300 K": [0.57, 0.57, 0.59, null], "600 K": [0.58, 0.59, 0.6, null], "900 K": [0.6, 0.6, 0.61, null]}, "seebeck_mass_in_electron_masses": {"300 K": [0.56, 0.56, 0.57, null], "600 K": [0.57, 0.57, 0.57, null], "900 K": [0.57, 0.57, 0.57, null]}, "highest_power_factor_over_relaxation_time_1e10_W_per_m_K2_s": {"300 K": 3.1, "600 K": 8.6, "900 K": 16}, "doping_at_that_power_factor_per_cm3": {"300 K": 4e+19, "600 K": 1e+20, "900 K": 2e+20}, "seebeck_coefficient_at_that_power_factor_microvolt_per_K": {"300 K": -129, "600 K": -131, "900 K": -136}, "gap_of_these_bands_eV": 5.73}, "structure": {"cell": {"a": 5.549, "c": 12.07}, "sites": [["Ba", "2a", 0, 0, 0], ["Sr", "2c", 0, 0.5, 0.25], ["Zn", "2b", 0, 0, 0.5], ["Zn", "2d", 0, 0.5, 0.75], ["F", "8g", 0.1422, 0.2528, 0.4136], ["F", "8g", 0.1651, 0.751, 0.828]], "relaxed_in": "r²SCAN", "starting_structure": "a calculated one from the Alexandria database"}, "ground_state": {"method": "r²SCAN", "program": "dft", "energy_above_hull_meV_per_atom": 45, "magnetic_order": "none"}, "notes_on_the_results": {"notes": ["The bands have a gap of 5.73 eV, against a gap of 5.74 eV without spin–orbit coupling.", "Within 0.3 eV of their bottom, the conduction bands have minima at Γ (one valley).", "A null Seebeck coefficient at one doping is where the Fermi level would lie over 0.5 eV beyond the gap, which wasn't calculated."]}, "run_times": {"this_property": ["r²SCAN+SOC single point with band energies, 3 runs (12 atoms, 4×4×4 k-mesh): from 9 s (bands at 34 k-points) to 11 s (bands at 21 k-points) on 16 vCPUs (AMD EPYC), summing to 31 s.", "BoltzTraP2, band interpolation and Boltzmann transport (12 atoms, 28 bands, 76 irreducible k-points): 16 s on 4 vCPUs (AMD EPYC).", "BoltzTraP2, band interpolation and search for valleys (12 atoms, 28 bands, 76 irreducible k-points): 6 s on 4 vCPUs (AMD EPYC).", "Together these used 9.7 vCPU-minutes."]}}